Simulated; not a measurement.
{"formula": "Ni3Cu", "space_group": "R-3m", "property": "relaxed structure and formation energy", "method": {"name": "r²SCAN", "program": "dft", "known_error": "On magnetic metals in our tests, it missed measured formation enthalpies by 0.08 eV per atom and volumes by 2% on average. Its competing phases and elements may have used any of our builds. Put on one zero, their energies agreed within 0.13 meV per atom in nine of ten, but about one magnetic run in fifty ended in another state."}, "notes": ["A learned potential took the relaxation's first steps, and DFT finished it. No distortion of lower symmetry was looked for, except any that an order of spins or orbitals brings, so the crystal may be unstable against one.", "The hull is built from a list of measured and predicted phases of these elements, in the same method. Most of those were relaxed by a learned potential and then loosely by DFT, which in a few left the potential's cell as it was.", "In our tests the cohesive energies of 22 transition metals missed by 0.4 eV per atom on average, and a compound carries its elements' errors in proportion.", "The states at the Fermi level are averaged over about 0.1 eV.", "The formation energy is relative to ferromagnetic fcc Ni and fcc Cu.", "r²SCAN can give a metal moments that are too large, or that the real one lacks, and can choose the wrong order."], "values": {"formation_energy_eV_per_atom": 0.123, "energy_above_hull_meV_per_atom": 123, "cohesive_energy_eV_per_atom": 4.34, "band_gap_eV": 0.0, "states_at_fermi_level_per_eV_per_atom": 1.02, "unenhanced_sommerfeld_coefficient_mJ_per_K2_per_mol_of_atoms": 2.41, "density_g_per_cm3": 9.25, "volume_Å3_per_atom": 10.75, "magnetic_order": "ferromagnetic", "kind_of_order_is_decided_in_this_method": true, "net_moment_μB_per_formula_unit": 1.59, "dimensions_of_bonding": 3, "is_polar": false, "nearest_neighbours_Å": {"Ni–Cu": 2.41, "Ni–Ni": 2.41}, "neighbours": {"Ni": "10 Ni (6 at 2.41 and 4 at 2.78 Å) and 4 Cu (2 at 2.41 and 2 at 2.78 Å)", "Cu": "12 Ni (6 at 2.41 and 6 at 2.78 Å) and 2 Cu at 2.41 Å"}, "lowest_mixture_of_other_formulas": [{"formula": "Ni", "share_of_atoms": 0.75}, {"formula": "Cu", "share_of_atoms": 0.25}], "energy_above_that_mixture_meV_per_atom": 123, "lower_form_from_the_search_of_magnetic_orders": {"space_group": "C2/m", "cell": {"a": 4.825, "b": 8.184, "c": 2.416, "beta": 115.34}, "sites": [["Ni", "2a", 0, 0, 0], ["Ni", "4f", 0.25, 0.25, 0.5], ["Cu", "2b", 0, 0.5, 0]]}}, "structure": {"cell": {"a": 7.865, "c": 2.408}, "sites": [["Ni", "9d", 0.5, 0, 0.5], ["Cu", "3b", 0, 0, 0.5]], "relaxed_in": "r²SCAN", "before_relaxation": {"source": "a calculated one from the Alexandria database", "space_group": "R-3m", "cell": {"a": 7.961, "c": 2.438}, "sites": [["Ni", "9d", 0.5, 0, 0.5], ["Cu", "3b", 0, 0, 0.5]]}}, "notes_on_the_results": {"notes": ["The search of magnetic orders also led to another form, with space group C2/m and 10.78 Å³ per atom, which is 9 meV per atom lower. That form is ferromagnetic, with moments of up to 0.66 μB within atomic spheres.", "Neighbours in that form: Ni1 has 4 Cu (2 at 2.41 and 2 at 2.58 Å) and 6 Ni at 2.42 Å. Ni2 has 8 Ni (2 at 2.41, 4 at 2.42 and 2 at 2.58 Å) and 2 Cu at 2.42 Å. Cu has 8 Ni (2 at 2.41, 4 at 2.42 and 2 at 2.58 Å) and 2 Cu at 2.42 Å.", "The other values and the later notes are of the crystal, and not of that form.", "Another structure of this formula, one from Alexandria in space group R-3m too but with its atoms arranged differently, lies 98 meV per atom below the crystal. That structure has a formation energy of 0.026 eV per atom and 10.7 Å³ per atom, and is listed with 4 atoms in its primitive cell. On its own mesh of k-points, that structure's gap is zero in r²SCAN."]}, "run_times": {"relaxation_and_ground_state": ["The learned potential PET-OMat, first guess at the structure, which DFT may not use (4 atoms): 12 s on 4 vCPUs (Intel Xeon).", "r²SCAN single point, 5 runs: from 9 s (4 atoms, 250 k-points, spin-polarised) to 37 s (4 atoms, 1,024 k-points, spin-polarised, light settings) on 4 vCPUs (Intel Xeon), summing to 97 s.", "r²SCAN single point, 5 runs (spin-polarised): from 8 s (8 atoms, 8×8×8 k-mesh, light settings) to 53 s (8 atoms, 2,744 k-points) on 16 vCPUs, summing to 2.0 min.", "r²SCAN relaxation (4 atoms, 1,024 k-points, spin-polarised, 7 steps): 38 s on 4 vCPUs (Intel Xeon).", "r²SCAN relaxation, 6 runs (spin-polarised): from 20 s (8 atoms, 448 k-points, 5 steps) to 85 s (8 atoms, 2,744 k-points, 6 steps) on 16 vCPUs, summing to 3.5 min.", "r²SCAN single point (8 atoms, 8×8×8 k-mesh, spin-polarised, light settings): 81 s on 4 vCPUs (Intel Xeon).", "r²SCAN single point, 3 runs (8 atoms, 512 k-points, spin-polarised, light settings): 27 to 35 s each on 16 vCPUs (AMD EPYC), summing to 92 s.", "r²SCAN single point with band energies (4 atoms, 5,488 k-points, bands at 568 k-points, spin-polarised): 33 s on 16 vCPUs (Intel Xeon).", "Together these used 2.3 vCPU-hours."]}}